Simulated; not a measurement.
{"formula": "Ba2ZrS4", "space_group": "I4/mmm", "property": "relaxed structure and ground state", "method": {"name": "r²SCAN", "program": "ABINIT 10.8.3", "in_general": "The crystal is relaxed with density functional theory in ABINIT, a plane-wave PAW code, using r²SCAN, a meta-GGA functional, with spin. DFT starts from a learned potential's guess (PET-MAD or PET-OMat) where that lies near the starting structure, and from the starting structure too where the guess goes far. A few collinear magnetic orders are tried wherever a moment survives, and the relaxation keeps the starting symmetry unless such an order lowers it. All this is at 0 K, for perfectly ordered crystals, without zero-point energy, spin–orbit coupling, a Hubbard U or long-range dispersion forces. ABINIT's PAW files are the JTH set, which was made with PBE."}, "structure": {"cell": {"a": 4.984, "c": 15.891}, "sites": [["Ba", "4e", 0, 0, 0.3579], ["Zr", "2a", 0, 0, 0], ["S", "4c", 0, 0.5, 0], ["S", "4e", 0, 0, 0.1626]], "relaxed_in": "r²SCAN", "starting_structure": "a calculated one from the Materials Project", "before_relaxation": {"space_group": "I4/mmm", "cell": {"a": 4.989, "c": 15.881}, "sites": [["Ba", "4e", 0, 0, 0.3582], ["Zr", "2a", 0, 0, 0], ["S", "4c", 0, 0.5, 0], ["S", "4e", 0, 0, 0.1627]]}}, "values": {"volume_Å3_per_atom": 28.19, "density_g_per_cm3": 4.16, "formation_energy_eV_per_atom": -2.223, "band_gap_eV": 0.94, "least_direct_gap_eV": 1.12, "magnetic_order": "none"}, "notes_on_the_results": {"notes": ["Relaxed Ba₂ZrS₄: space group I4/mmm, 7 atoms in the primitive cell, 28.19 Å³ per atom, 4.16 g/cm³", "Neighbours: Ba has 9 S (1 at 3.10, 4 at 3.36 and 4 at 3.54 Å). Zr has 6 S (4 at 2.49 and 2 at 2.58 Å) [ZrS₆ octahedron]. S1 has 2 Zr at 2.49 Å (180° apart) and 4 Ba at 3.36 Å. S2 has 1 Zr at 2.58 Å and 5 Ba (1 at 3.10 and 4 at 3.54 Å).", "Formation energy: −2.223 eV per atom, from bcc Ba (space group Im-3m), ω-Zr (space group P6/mmm, lower in r²SCAN than its usual form) and orthorhombic S₈ (space group Fddd).", "Magnetism: no moments survive from a start with parallel spins.", "Band gap (r²SCAN): 0.94 eV, indirect, from the zone-boundary point k = (0.5, 0.5, 0) to Γ. The least direct gap is 1.12 eV, at Γ. Here k is in the reciprocal axes of the conventional cell."]}, "run_times": {"this_calculation": ["ABINIT, r²SCAN single point, 2 runs (7 atoms): 82 s (32 k-points, spin-polarised, light settings) and 2.5 min (100 k-points) on 16 vCPUs (AMD EPYC).", "The learned potential PET-OMat, finite-difference Hessian to precondition DFT's relaxation (7 atoms): 8 s on 4 vCPUs (AMD EPYC).", "ABINIT, r²SCAN relaxation (7 atoms, 75 k-points, 3 steps): 3.5 min on 16 vCPUs (Intel Xeon).", "ABINIT, r²SCAN single point with band energies (7 atoms, 100 k-points, bands at 73 k-points): 4.1 min on 16 vCPUs (AMD EPYC).", "Together these used 3.1 vCPU-hours."]}}